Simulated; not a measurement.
{"formula": "La6Ag2Au", "space_group": "P-3m1", "property": "Bader charges", "method": {"name": "r²SCAN, with Bader's analysis of the density", "program": "our DFT code", "known_error": "In our tests on over 100 crystals, our DFT code's and VASP's mean charges of an element differed by 0.01 e in the median, and by about 0.3 e at most, in perchlorates, where our DFT code's match a calculation with all the electrons."}, "notes": ["Sites are numbered by element in the order of the structure's list, and are given only where an element's atoms differ by 0.05 e or more.", "A Bader charge is not an oxidation state: in a salt it's usually smaller, and in an alloy it also counts how the atoms share the space.", "Our own script averages the atoms' charges, and gives any maximum of the density on a bond between two like atoms of a non-metal or metalloid to those atoms.", "Electrons between the atoms, as in an electride, count as an atom's unless the density has a maximum there.", "The values leave out spin–orbit coupling."], "structure": {"cell": {"a": 5.535, "c": 10.333}, "sites": [["La", "2c", 0, 0, 0.3111], ["La", "2d", "1/3", "2/3", 0.1042], ["La", "2d", "1/3", "2/3", 0.4928], ["Ag", "2d", "1/3", "2/3", 0.7916], ["Au", "1a", 0, 0, 0]], "relaxed_in": "r²SCAN", "starting_structure": "a calculated one from the Alexandria database"}, "values": {"mean_charges_e": {"La": 0.76, "Ag": -1.5, "Au": -1.53}, "charges_of_unlike_sites_e": {"La1": 0.94, "La2": 1.3, "La3": 0.03}, "mean_basin_volumes_Å3": {"La": 29.0, "Ag": 33.3, "Au": 33.6}}, "ground_state": {"method": "r²SCAN", "program": "our DFT code", "energy_above_hull_meV_per_atom": 65, "magnetic_order": "none"}, "run_times": {"this_property": ["Our DFT code, r²SCAN single point with Bader charges (9 atoms, 405 k-points): 35 s on 4 vCPUs (AMD EPYC)."]}}